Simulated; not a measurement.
{"formula": "CrV2O6", "space_group": "C2", "property": "electric field gradients and quadrupole couplings", "method": {"name": "r²SCAN+U (U = 1 eV on Cr and 1 eV on V)", "program": "dft", "known_error": "In our tests on 74 crystals, none a known magnet or with a U, 83 quadrupole couplings lay typically 10% from the measured ones, but small ones can be far off, and in four salts with nearly degenerate d orbitals Fe's Mössbauer splittings were mostly 1.6 to 3 times too large."}, "notes": ["The gradients are for atoms at rest. Vzz is the tensor's principal value of largest size. A coupling is the size of eQVzz/h, for the isotope's tabulated quadrupole moment Q (Stone, IAEA, INDC(NDS)-0833, 2021). A site's number counts its element's sites in the structure's order.", "The gradients are those of the magnetic state, whose order, uneven filling of the orbitals or slight distortion can give a site a gradient or an asymmetry that the structure's symmetry forbids. Where it makes a site's atoms differ, the largest is given. An NQR line leaves out the hyperfine field of that order, which would split it.", "The remaining notes are on the crystal's structure and ground state.", "In our tests on oxides, the gap in r²SCAN with a U missed measured ones by 0.5 eV on average, and was about as often too wide as too narrow.", "r²SCAN+U can choose the wrong magnetic order, or give one to a crystal that really has none."], "caution": "Some of these results are doubtful; see the notes after them.", "structure": {"cell": {"a": 10.204, "b": 8.968, "c": 5.41, "beta": 110.75}, "sites": [["Cr", "2a", 0, 0, 0], ["Cr", "2b", 0, 0.1598, 0.5], ["V", "4c", 0.2082, 0.6797, 0.0279], ["V", "4c", 0.2175, 0.4677, 0.56], ["O", "4c", 0.0993, 0.0053, 0.3856], ["O", "4c", 0.1109, 0.157, 0.8879], ["O", "4c", 0.1329, 0.3069, 0.4611], ["O", "4c", 0.137, 0.6079, 0.7195], ["O", "4c", 0.1561, 0.5764, 0.2349], ["O", "4c", 0.1644, 0.8674, 0.0462]], "relaxed_in": "r²SCAN+U (U = 1 eV on Cr and 1 eV on V)", "starting_structure": "a calculated one from the Materials Project"}, "values": {"sites": {"Cr1": {"Vzz_1e21_V_per_m2": -4.91, "asymmetry": 0.28, "isotope": "53Cr", "quadrupole_coupling_size_MHz": 17.8, "highest_NQR_line_MHz": 9.03}, "Cr2": {"Vzz_1e21_V_per_m2": 3.43, "asymmetry": 0.02, "isotope": "53Cr", "quadrupole_coupling_size_MHz": 12.5, "highest_NQR_line_MHz": 6.23}, "V1": {"Vzz_1e21_V_per_m2": 4.23, "asymmetry": 0.35, "Vzz_axis": "at 82° to its shortest bond (to O)", "isotope": "51V", "quadrupole_coupling_size_MHz": 5.31, "highest_NQR_line_MHz": 1.12}, "V2": {"Vzz_1e21_V_per_m2": 4.33, "asymmetry": 0.83, "Vzz_axis": "at 65° to its shortest bond (to O)", "isotope": "51V", "quadrupole_coupling_size_MHz": 5.44, "highest_NQR_line_MHz": 1.08}, "O1": {"Vzz_1e21_V_per_m2": -4.69, "asymmetry": 0.36, "isotope": "17O", "quadrupole_coupling_size_MHz": 2.9, "highest_NQR_line_MHz": 0.85}, "O2": {"Vzz_1e21_V_per_m2": -3.84, "asymmetry": 0.44, "isotope": "17O", "quadrupole_coupling_size_MHz": 2.38, "highest_NQR_line_MHz": 0.689}, "O3": {"Vzz_1e21_V_per_m2": -3.58, "asymmetry": 0.47, "isotope": "17O", "quadrupole_coupling_size_MHz": 2.21, "highest_NQR_line_MHz": 0.639}, "O4": {"Vzz_1e21_V_per_m2": 3.28, "asymmetry": 0.66, "isotope": "17O", "quadrupole_coupling_size_MHz": 2.03, "highest_NQR_line_MHz": 0.568}, "O5": {"Vzz_1e21_V_per_m2": 3.7, "asymmetry": 0.37, "isotope": "17O", "quadrupole_coupling_size_MHz": 2.29, "highest_NQR_line_MHz": 0.671}, "O6": {"Vzz_1e21_V_per_m2": -4.76, "asymmetry": 0.53, "isotope": "17O", "quadrupole_coupling_size_MHz": 2.95, "highest_NQR_line_MHz": 0.843}}}, "ground_state": {"method": "r²SCAN+U", "program": "dft", "energy_above_hull_meV_per_atom": 60, "magnetic_order": "ferromagnetic"}, "notes_on_the_results": {"notes": ["By Löwdin's projections, V1's d orbitals hold 3.21 electrons, and dxy + dx²−y² − (dxz + dyz)/2 − dz² is +0.13, with z along the axis of Vzz; V2's d orbitals hold 3.21 electrons, and dxy + dx²−y² − (dxz + dyz)/2 − dz² is +0.05, with z along the axis of Vzz. These counts move charge from anions to cations, so they compare only between sites with like neighbours, and to about 0.03 electron. A positive imbalance makes Vzz more positive, but uneven p orbitals, which aren't counted, often outweigh it.", "Where the asymmetry is near 1, Vzz's sign and axis say little.", "The remaining notes are on the crystal's structure and ground state.", "Another structure of this formula, one built by analogy with a form of CrTa₂O₆, in space group Pc, lies 29 meV per atom below the crystal.", "The electrons with a U may settle in several states, and this is the lowest that a search found in this cell."]}, "run_times": {"this_property": ["r²SCAN+U single point with electric field gradients (18 atoms, 196 k-points, spin-polarised): 91 s on 16 vCPUs (Intel Xeon).", "r²SCAN+U single point (18 atoms, 196 k-points, spin-polarised): 74 s on 16 vCPUs (Intel Xeon).", "Together these used 44 vCPU-minutes."]}}